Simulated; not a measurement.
{"formula": "Mg3Te2Se", "space_group": "Cc", "property": "point defect", "of": {"defect": "Se vacancy"}, "method": {"name": "DD-RSH-CAM supercell at one k-point, with the atoms held where r²SCAN+rVV10 left them after a search in PBEsol, and corrected for its size", "program": "VASP 6.6.1, with our DFT code for the band gap and the permittivities, and pydefect 0.10.1 for the correction", "known_error": "Seven anion vacancies' levels were 0.2 eV from measured ones on average."}, "notes": ["Charges from +2 to −4 were calculated, in a supercell of 48 atoms whose images lie 11.7 Å apart. There, at one mean-value k-point, away from Γ, VASP relaxed 22 defect structures with PBEsol, and then, with r²SCAN+rVV10, the best at each charge that the defect held. A relaxation stops, often at its first step in the second functional, once it is predicted to gain under 4 meV more in the first or 8 meV in the second, and that gain is counted. One that runs out of steps may have up to 50 meV left. The size correction (after Kumagai and Oba) uses a static permittivity of 7.1.", "The remaining notes are on the crystal's structure and ground state.", "The gap in r²SCAN+rVV10 is typically 20 to 30% too narrow, by our tests.", "With spin–orbit coupling a gap in r²SCAN+rVV10 is usually too narrow, so it needn't be nearer the real one than the gap without."], "caution": "Some of these results are doubtful; see the notes after them.", "values": {"host_band_gap_eV": 3.92, "stable_charges": [2, 0, -1, -2], "transition_levels": [{"charges": "+2/0", "above_valence_band_eV": 2.04, "below_conduction_band_eV": 1.89}, {"charges": "0/-1", "above_valence_band_eV": 3.4, "below_conduction_band_eV": 0.53}, {"charges": "-1/-2", "above_valence_band_eV": 3.88, "below_conduction_band_eV": 0.05}]}, "structure": {"cell": {"a": 7.672, "b": 13.301, "c": 7.658, "beta": 109.33}, "sites": [["Mg", "4a", 0, 0.0735, 0], ["Mg", "4a", 0.0055, 0.239, 0.5225], ["Mg", "4a", 0.0302, 0.416, 0.023], ["Te", "4a", 0.3851, 0.0843, 0.1393], ["Te", "4a", 0.3874, 0.254, 0.6392], ["Se", "4a", 0.3868, 0.4202, 0.1406]], "relaxed_in": "r²SCAN+rVV10", "starting_structure": "a calculated one from the Alexandria database"}, "ground_state": {"method": "r²SCAN+rVV10", "program": "our DFT code", "energy_above_hull_meV_per_atom": 18, "magnetic_order": "none"}, "notes_on_the_results": {"notes": ["VASP then ran DD-RSH-CAM on five of the defect's structures and on the perfect cell, with the atoms held. Those are the states that were stable in r²SCAN or might become so, and the hybrid hasn't tested any other charge. The valence-band top is the perfect cell's highest level, moved by r²SCAN's step from its k-point to the true top, and the gap of 3.9 eV is DD-RSH-CAM's by our DFT code. These values leave out spin–orbit coupling, which narrows the ground state's gap by 0.19 eV. DD-RSH-CAM's share of exact exchange falls from 100% at short range to 21% at long range, which is the inverse of the crystal's electronic permittivity, and is half way between at 0.4 Å.", "As the Fermi level rises through the gap, the defect's charge goes from +2 to 0, then −1, then −2. (+2/0) lies 2.04 eV above the valence-band top and 1.89 eV below the conduction-band bottom. It takes more than one electron at once (negative U), and there the charge +1 lies 0.15 eV higher. (0/−1) lies 3.40 eV above the valence-band top and 0.53 eV below the conduction-band bottom. (−1/−2) lies 3.88 eV above the valence-band top and 0.05 eV below the conduction-band bottom.", "Counting from the valence-band top, the study from r²SCAN+rVV10's energies, in HSE06's gap of 3.2 eV, has (+2/0) at 1.45 eV; (0/−1) at 2.95 eV. That puts (+2/0) 1.75 eV and (0/−1) 0.26 eV below HSE06's conduction-band bottom.", "At a charge of +2, its 4 nearest Mg (at first 2.59 Å away) move about 0.75 Å outwards. At a charge of 0, its 4 nearest Mg (at first 2.59 Å away) move about 0.3 Å inwards. At a charge of −1, with one unpaired electron and 51% of the atoms' spin on four Mg, its 4 nearest Mg (at first 2.59 Å away) move by 0.3 to 0.5 Å inwards. At a charge of −2, its 4 nearest Mg (at first 2.59 Å away) move by 0.2 to 0.6 Å inwards.", "That near the conduction-band bottom, and at so high a charge, (−1/−2) may not lie in the gap at all, given the error of the correction for the cell's size."]}, "run_times": {"this_property": ["Our DFT code, r²SCAN DFPT permittivity and Born charges with their ground state (12 atoms, 36 k-points, further k-points of its own for the field's response): 5.5 min on 4 vCPUs (Intel Xeon Platinum 8488C).", "Our DFT code, RPA@r²SCAN dielectric matrix at one q-point with its ground state (12 atoms, 1 k-point, 1,538 empty bands, 150 eV screening cutoff): 24 s on 16 vCPUs (AMD EPYC).", "Our DFT code, DD-RSH-CAM single point (12 atoms, 3×3×3 k-mesh): 84 s on 16 vCPUs (AMD EPYC).", "Our DFT code, DD-RSH-CAM's screened stand-in single point with band energies (12 atoms, 3×3×3 k-mesh, bands at 3 k-points): 2.4 min on 16 vCPUs (AMD EPYC).", "Our DFT code, r²SCAN single point, 2 runs (12 atoms): 9 s (3×3×3 k-mesh) and 24 s (5×5×5 k-mesh) on 4 vCPUs (AMD EPYC).", "Our DFT code, r²SCAN single point with band energies (12 atoms, 3×3×3 k-mesh, bands at 72 k-points): 13 s on 16 vCPUs (AMD EPYC).", "Our DFT code, r²SCAN single point with band energies (12 atoms, 3×3×3 k-mesh, bands at 13 k-points): 17 s on 4 vCPUs (AMD EPYC).", "Our DFT code, HSE06 single point with band energies (12 atoms, 20 k-points, bands at 2 k-points): 1.7 min on 16 vCPUs (AMD EPYC).", "Our DFT code, r²SCAN single point with band energies (12 atoms, 4×4×4 k-mesh, bands at 4 k-points): 24 s on 4 vCPUs (AMD EPYC).", "Our DFT code, r²SCAN DFPT Γ-point phonons, permittivity and Born charges with their ground state (12 atoms, 3×3×3 k-mesh, further k-points of its own for the field's response): 80 s on 16 vCPUs (AMD EPYC).", "pydefect, finite-size charge corrections, 30 runs: 2 to 3 s each on 4 vCPUs, summing to 70 s.", "Its runs, timed or not, include those on the perfect crystal, and the semilocal search for the defect's structures."]}}